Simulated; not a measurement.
{"formula": "K2PdH4", "space_group": "I4/mmm", "property": "infrared spectrum", "method": {"name": "r²SCAN, from the harmonic vibrations at Γ and the Born charges", "program": "dft", "known_error": "In our tests of r²SCAN on 200 measured infrared and Raman lines of 41 crystals, half of the frequencies were within 1.6% and nine in ten within 7%, soft ones worst, but no intensity was compared with a measurement."}, "notes": ["Only a few kinds of bond are examined in naming a mode's motion, so it may also stretch others.", "The lines are at their harmonic, transverse frequencies. Stability away from Γ wasn't calculated. Intensities are areas, averaged over directions and for a mole of the formula as it's written. A relative one has the largest as 100, and is null where symmetry forbids the line. Brackets give the direction of the field that is absorbed. Only the main shares of the kinetic energy are given.", "The remaining notes are on the crystal's structure and ground state.", "The gap in r²SCAN is typically 20 to 30% too narrow, by our tests."], "structure": {"cell": {"a": 5.833, "c": 7.614}, "sites": [["K", "4d", 0, 0.5, 0.25], ["Pd", "2a", 0, 0, 0], ["H", "8h", 0.1996, 0.1996, 0]], "relaxed_in": "r²SCAN", "starting_structure": "a calculated one from the Materials Project"}, "values": {"infrared_active_lines": 5, "strongest_line_cm-1": 1530, "its_intensity_km_per_mol": 3404, "total_intensity_km_per_mol": 3964, "highest_polar_longitudinal_frequency_cm-1": 1606, "lines": [{"frequency_cm-1": 96, "symmetry": "Eg", "relative_intensity": null, "raman_active": true, "kinetic_energy": "K 98%"}, {"frequency_cm-1": 112, "symmetry": "Eu (⊥ c)", "relative_intensity": 5, "raman_active": false, "kinetic_energy": "K 58%, Pd 41%"}, {"frequency_cm-1": 127, "symmetry": "A2u (∥ c)", "relative_intensity": 2, "raman_active": false, "kinetic_energy": "K 58%, Pd 41%"}, {"frequency_cm-1": 134, "symmetry": "B1g", "relative_intensity": null, "raman_active": true, "kinetic_energy": "K 100%"}, {"frequency_cm-1": 426, "symmetry": "Eg", "relative_intensity": null, "raman_active": true, "kinetic_energy": "H 98%", "motion": "turns PdH₄ groups"}, {"frequency_cm-1": 432, "symmetry": "A2g", "relative_intensity": null, "raman_active": false, "kinetic_energy": "H 100%", "motion": "turns PdH₄ groups"}, {"frequency_cm-1": 806, "symmetry": "A2u (∥ c)", "relative_intensity": 8, "raman_active": false, "kinetic_energy": "H 97%", "motion": "bends PdH₄ groups"}, {"frequency_cm-1": 811, "symmetry": "B1u", "relative_intensity": null, "raman_active": false, "kinetic_energy": "H 100%", "motion": "bends PdH₄ groups"}, {"frequency_cm-1": 830, "symmetry": "B1g", "relative_intensity": null, "raman_active": true, "kinetic_energy": "H 100%", "motion": "bends PdH₄ groups"}, {"frequency_cm-1": 830, "symmetry": "Eu (⊥ c)", "relative_intensity": 1, "raman_active": false, "kinetic_energy": "H 99%", "motion": "bends PdH₄ groups"}, {"frequency_cm-1": 1530, "symmetry": "Eu (⊥ c)", "relative_intensity": 100, "raman_active": false, "kinetic_energy": "H 98%", "motion": "stretches Pd–H antisymmetrically"}, {"frequency_cm-1": 1859, "symmetry": "B2g", "relative_intensity": null, "raman_active": true, "kinetic_energy": "H 100%", "motion": "stretches Pd–H antisymmetrically"}, {"frequency_cm-1": 1876, "symmetry": "A1g", "relative_intensity": null, "raman_active": true, "kinetic_energy": "H 100%", "motion": "stretches Pd–H symmetrically"}]}, "ground_state": {"method": "r²SCAN", "program": "dft", "energy_above_hull_meV_per_atom": 0, "magnetic_order": "none"}, "notes_on_the_results": {"notes": ["By symmetry, the optical modes are A1g + 2B1g + B2g + 2Eg, seen in Raman spectra alone; 2A2u + 3Eu, seen in infrared spectra alone; and A2g + B1u, seen in neither.", "The Born charges, as means over directions and each element's atoms, are 1.05 for K, −0.46 for Pd and −0.41 for H. A line's dipole needn't follow from the mean Born charges, since their principal values run from −1.09 to −0.15 for Pd and from −0.95 to 0.00 for H."]}, "run_times": {"this_property": ["r²SCAN DFPT Γ-point phonons, permittivity and Born charges with their ground state (7 atoms, 75 k-points, further k-points of its own for the field's response): 26 s on 4 vCPUs (AMD EPYC)."]}}